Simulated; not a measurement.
{"formula": "ZnTiV(PO4)3", "space_group": "Cc", "property": "orbital make-up of the electronic states", "method": {"name": "r²SCAN+U (U = 1.4 eV on Ti and 1 eV on V), with Löwdin's projections of the states", "program": "our DFT code", "known_error": "In our tests on eleven compounds of Cr to Ni, VASP's U, which acts on other orbitals than our DFT code's, gave the d states 1 to 9 points more of the valence edge, in one made the lowest empty state another band's, and moved the d states' centre up by up to 0.4 eV and the anion's p down by up to 0.6 in the five where those were compared, while another choice of orbitals often changes a share by 10 to 60% of itself."}, "notes": ["Our DFT code projects the states on free atoms' orbitals, made orthogonal by Löwdin's method, and our own script averages over energy, so counts and shares are approximate.", "A shell's centre is the mean energy of the middle 80% of its filled states, over all its element's atoms, and its marks are the means around their 10% and 90% points. Its count includes its share of the bonds, so a formally empty shell has one too.", "What a shell has below the lowest energy that is counted, as in the 2s bands of N, O and F, is left out, so its count can be short.", "In our tests against measurement (in arXiv:1505.05245 and arXiv:2007.11150), r²SCAN put the d states of Zn and Cd 1.6 to 3.2 eV too high.", "Energies are from the valence-band top, and states are counted down to −12 eV, or −17 for Zn 3d. A shell may have gaps between its marks, so its centre is a mean and needn't be a level. Weight in a distant band can pull a mark far out, and the centre too.", "The U lowers the filled states of the shell that it acts on and raises the empty ones, so these figures depend on its size.", "The shares of the highest filled and the lowest empty state are means over any states that are degenerate with them. Those within 0.3 eV can differ, since a flatter band nearby can outweigh that state.", "The rest of the states lies in shells that aren't named, such as most elements' outer s, or in no orbital, as between the atoms. Most metals' empty p shells aren't projected on, so their neighbours' counts and shares take in part of that weight.", "The remaining notes are on the crystal's structure and ground state.", "The crystal's structure is within 0.1 Å of space group R3c.", "In our tests on oxides, the gap in r²SCAN with a U missed measured ones by 0.5 eV on average, and was about as often too wide as too narrow.", "r²SCAN+U can choose the wrong magnetic order, or give one to a crystal that really has none.", "With a U, an order of the d orbitals can distort a crystal far more than it really does."], "caution": "The crystal's structure or ground state is in some doubt; see the notes after the results.", "structure": {"cell": {"a": 14.546, "b": 8.54, "c": 8.483, "beta": 124.5}, "sites": [["Zn", "4a", 0, 0.2484, 0], ["Ti", "4a", 0.1471, 0.2502, 0.857], ["V", "4a", 0.3618, 0.2479, 0.6433], ["P", "4a", 0.1075, 0.3984, 0.4582], ["P", "4a", 0.2533, 0.0444, 0.2479], ["P", "4a", 0.4013, 0.3964, 0.0458], ["O", "4a", 0.0188, 0.326, 0.2625], ["O", "4a", 0.0878, 0.4221, 0.9454], ["O", "4a", 0.0973, 0.3431, 0.6213], ["O", "4a", 0.1591, 0.1488, 0.088], ["O", "4a", 0.1949, 0.0608, 0.8143], ["O", "4a", 0.2193, 0.355, 0.5003], ["O", "4a", 0.2865, 0.3482, 0.002], ["O", "4a", 0.3074, 0.0542, 0.6746], ["O", "4a", 0.3446, 0.1489, 0.4075], ["O", "4a", 0.414, 0.339, 0.8928], ["O", "4a", 0.4191, 0.4248, 0.5619], ["O", "4a", 0.4876, 0.3225, 0.2447]], "relaxed_in": "r²SCAN+U (U = 1.4 eV on Ti and 1 eV on V)", "starting_structure": "a calculated one from the Materials Project"}, "values": {"filled_shells": {"Zn 3d": {"electrons_per_atom": 10.0, "centre_eV": -6.37, "lower_mark_eV": -7.6, "upper_mark_eV": -4.8}, "Ti 3d": {"electrons_per_atom": 1.9, "centre_eV": -5.91, "lower_mark_eV": -9.3, "upper_mark_eV": -3.1}, "V 3d": {"electrons_per_atom": 3.1, "centre_eV": -2.52, "lower_mark_eV": -7.6, "upper_mark_eV": -0.1}, "P 3p": {"electrons_per_atom": 1.0, "centre_eV": -7.14, "lower_mark_eV": -8.5, "upper_mark_eV": -4.3}, "O 2p": {"electrons_per_atom": 5.0, "centre_eV": -4.92, "lower_mark_eV": -8.6, "upper_mark_eV": -2.5}}, "shares_within_0.3_eV_of_the_valence_band_top_percent": {"V 3d": 73, "O 2p": 22, "P 3p": 1, "Ti 3d": 1, "the rest": 3}, "shares_within_0.3_eV_of_the_conduction_band_bottom_percent": {"Ti 3d": 76, "O 2p": 12, "V 3d": 6, "P 3p": 2, "the rest": 4}, "shares_of_the_highest_filled_state_percent": {"V 3d": 71, "O 2p": 26, "P 3p": 1, "the rest": 2}, "shares_of_the_lowest_empty_state_percent": {"Ti 3d": 74, "O 2p": 10, "V 3d": 9, "P 3p": 2, "the rest": 6}, "other_spins_edge_below_the_valence_band_top_eV": 1.89, "other_spins_edge_above_the_conduction_band_bottom_eV": 0.06, "top_and_bottom_have_opposite_spins": false}, "ground_state": {"method": "r²SCAN+U", "program": "our DFT code", "energy_above_hull_meV_per_atom": 16, "magnetic_order": "ferromagnetic", "kind_of_order_is_decided_in_this_method": false}, "notes_on_the_results": {"notes": ["The remaining notes are on the crystal's structure and ground state.", "The crystal's relaxation began in space group R3c with 36 atoms in the primitive cell, and didn't keep that symmetry.", "The magnetic order is undecided, since the lowest states are too close to rank with confidence.", "The gap depends on the order: in r²SCAN+U and on the same k-points, another state, with opposed spins and no net moment, has a gap that is 0.09 eV wider.", "The electrons with a U may settle in several states, and this is the lowest that a search found in this cell."]}, "run_times": {"this_property": ["Our DFT code, r²SCAN+U single point with density of states (36 atoms, 4×4×4 k-mesh, 8×8×8 k-mesh for the density of states, spin-polarised): 10 min on 16 vCPUs (AMD EPYC)."]}}